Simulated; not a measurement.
{"title": "The residual resistivity of RhAl (CsCl type) with Cl on sites of Rh, 2.8 for each 100 of all its sites, which is 6% of its Rh sites", "composition, at.%": {"Rh": 47.2, "Al": 50.0, "Cl": 2.8}, "the perfect crystal": "RhAl (CsCl type), Pm-3m (221)", "series": ["The residual resistivity of RhAl (CsCl type) with Cl on sites of Rh", "The residual resistivity of RhAl (CsCl type) with defects, about 3 for each 100 of all the crystal's sites", "The residual resistivity of aluminides with Cl on sites of the other element, about 3 for each 100 of all the crystal's sites"], "method": "The Kubo–Greenwood formula, summed by our own script on the levels and velocities of plane-wave PAW DFT in VASP 6.6.1, in r²SCAN, PBEsol and LDA, all on structures that PBEsol relaxed at 400 eV on 2×2×2 k-points. Each method has one self-consistent run on each cell, on 8 other inequivalent k-points, at 400 eV, with a Gaussian smearing of 0.1 eV and the PBE PAW datasets Al, Cl and Rh. The runs have no spin, and no moments were tried. A periodic cell conducts perfectly by itself, so each one's conductivity, as a mean over directions, was summed with an added scattering rate η of 0.1 to 0.5 eV (a Lorentzian's half width), and fitted to 1/(ρ + aη) + cη. The result is the cells' mean ρ, and the extrapolation is our own. The atoms are at rest, so it leaves out phonons, as well as grain boundaries, surfaces, spin–orbit coupling and localisation beyond the cell.", "structures found by": "Three supercells of different shapes each had 106 Rh and 106 Al sites. In each, 6 random Rh atoms were replaced by Cl. Each cell was shaken and relaxed on the learned potential PET-MAD, and PBEsol then relaxed its atoms and its cell. The disorder is frozen in, and wasn't annealed. We didn't calculate whether the crystal would hold so much, or would hold it in this form, so a real film may instead have other defects, clusters or a second phase.", "our tests": "We compared about 680 of our results with about 3 defects for each 100 sites, in PBEsol, with the dilute limit by another method and program, which they needn't match exactly. In hosts with ample carriers, about 530 defects with no spin gave a median of 0.99 times that limit, with four fifths between 0.78 and 1.22 times, and all between 0.3 and 2.5. Another 70 weak scatterers, whose limit is under 5 µΩ·cm, gave 0.8 to 2.3 times, and 34 that were run with spin 0.2 to 1.9. In semimetals and other hosts with few carriers, 46 gave 0.1 to 3.3 times. That leaves out the cases that we call unresolved and ten whose guests lay in another place, and no larger amount was compared. The functionals share these errors, so their spread is no bound on them.", "lab check": "This method narrowly passed its lab check on crystals. r²SCAN (or PBEsol, for three with moments) was off by a factor of 1.32 on average, where our limit for passing is 1.35, against the measured residual resistivities of 21 crystals with 2 to 26% of vacancies or solutes. It gave 0.6 to 1.3 times the measured value, but 3.5 times for one nitride whose perfect crystal is unstable. It put in the right order all ten pairs that differ only in amount, and whose measured values differ by over 20%. None had interstitials or exchanged atoms, and none was of NiAl, TiN, Ru, Mo, Rh or Ir.", "doubts": ["Some of these results are doubtful; see the notes after them."], "results": {"r²SCAN": {"the residual resistivity, in µΩ·cm": 146, "the same from each cell alone, µΩ·cm": [157, 147, 135], "the same from η of 0.2 to 0.6 eV, µΩ·cm": 156, "the same for the perfect crystal, which should give zero, µΩ·cm": 0.7, "states at the Fermi level, per eV and atom": 0.22, "the perfect crystal's states there": 0.23}, "PBEsol": {"the residual resistivity, in µΩ·cm": 144, "the same from each cell alone, µΩ·cm": [151, 142, 140], "the same from η of 0.2 to 0.6 eV, µΩ·cm": 154, "the same for the perfect crystal, which should give zero, µΩ·cm": 0.7, "states at the Fermi level, per eV and atom": 0.24, "the perfect crystal's states there": 0.25}, "LDA": {"the residual resistivity, in µΩ·cm": 143, "the same from each cell alone, µΩ·cm": [148, 141, 139], "the same from η of 0.2 to 0.6 eV, µΩ·cm": 153, "the same for the perfect crystal, which should give zero, µΩ·cm": 0.7, "states at the Fermi level, per eV and atom": 0.24, "the perfect crystal's states there": 0.25}}, "the methods' range, as % of their mean": 2, "the resistivity over the number of defects for each 100 of all the sites, µΩ·cm": {"r²SCAN": 52, "PBEsol": 51, "LDA": 51}, "the relaxed cells, in PBEsol": {"density, g/cm³": 7.82, "the perfect crystal's density, g/cm³": 8.22, "swelling over the perfect crystal with as many sites, % by volume (unsure by 0.5 points or more)": 2.1, "the largest principal strain of any cell against the perfect crystal, at equal volumes, % (unsure by up to 2 points)": 0.6, "rms move of the atoms from their sites, Å": 0.11, "shortest and typical distance from an atom of the first element to the nearest of the second, Å": {"Cl–Cl": [2.7, 4.88], "Cl–Rh": [2.43, 2.55], "Cl–Al": [2.29, 2.39], "Rh–Rh": [2.89, 2.95], "Rh–Al": [2.42, 2.53], "Al–Al": [2.75, 2.94]}}, "the first cell": {"vectors, Å": [[-0.003, -11.935, 5.95], [3.014, -5.98, -11.927], [15.04, 2.988, 2.975]], "atoms, Å": [["Al", 4.23, -10.2, -7.65], ["Al", 4.49, -16.44, -4.48], ["Al", 4.53, -13.39, -4.52], ["Al", 4.52, -13.41, -1.51], ["Al", 4.32, -10.5, -4.39], ["Al", 4.51, -10.46, -1.47], ["Al", 4.51, -10.46, 1.5], ["Al", 4.43, -10.38, 4.48], ["Al", 4.62, -7.5, -7.32], ["Al", 4.44, -7.42, -4.44], ["Al", 4.52, -7.48, -1.48], ["Al", 4.53, -7.47, 1.49], ["Al", 4.59, -7.51, 4.46], ["Al", 4.52, -4.47, -7.46], ["Al", 4.53, -4.49, -4.49], ["Al", 4.53, -4.51, -1.51], ["Al", 4.57, -4.48, 1.46], ["Al", 7.74, -10.4, -7.56], ["Al", 4.51, -13.41, 1.48], ["Al", 4.44, -1.58, -1.49], ["Al", 4.52, -1.51, 1.45], ["Al", 7.52, -16.42, -4.47], ["Al", 7.48, -13.38, -4.54], ["Al", 7.51, -13.39, -1.52], ["Al", 7.7, -10.55, -4.42], ["Al", 7.53, -10.45, -1.49], ["Al", 7.53, -10.46, 1.49], ["Al", 7.61, -10.37, 4.49], ["Al", 7.39, -7.62, -7.32], ["Al", 7.6, -7.4, -4.46], ["Al", 7.53, -7.48, -1.49], ["Al", 7.54, -7.47, 1.48], ["Al", 7.55, -7.46, 4.46], ["Al", 10.55, -13.43, -4.49], ["Al", 7.46, -4.38, -7.45], ["Al", 7.52, -4.47, -4.48], ["Al", 7.51, -4.49, -1.51], ["Al", 7.55, -4.49, 1.47], ["Al", 7.59, -4.49, 4.45], ["Al", 7.5, -13.41, 1.48], ["Al", 7.6, -1.56, -1.48], ["Al", 7.57, -1.48, 1.45], ["Al", 10.66, -7.53, -7.46], ["Al", 10.52, -4.5, -10.41], ["Al", 10.53, -13.43, -1.51], ["Al", 10.58, -10.44, -4.5], ["Al", 10.53, -10.44, -1.5], ["Al", 10.55, -10.45, 1.47], ["Al", 10.56, -10.45, 4.44], ["Al", 10.54, -7.46, -4.49], ["Al", 10.53, -7.46, -1.5], ["Al", 10.53, -7.47, 1.48], ["Al", 10.55, -7.47, 4.45], ["Al", 13.55, -13.43, -4.51], ["Al", 10.57, -4.42, -7.48], ["Al", 10.5, -4.47, -4.49], ["Al", 10.53, -4.47, -1.51], ["Al", 10.55, -4.48, 1.48], ["Al", 10.56, -4.48, 4.46], ["Al", 10.53, -1.5, -4.48], ["Al", 10.54, -1.49, -1.51], ["Al", 10.56, -1.49, 1.47], ["Al", 13.57, -7.46, -7.47], ["Al", 10.55, 1.48, 1.47], ["Al", 13.54, -13.44, -1.53], ["Al", 13.56, -10.47, -4.49], ["Al", 13.53, -10.47, -1.51], ["Al", 13.55, -10.44, 1.47], ["Al", 13.55, -10.44, 4.43], ["Al", 13.51, -7.48, -4.49], ["Al", 13.52, -7.48, -1.5], ["Al", 13.54, -7.46, 1.47], ["Al", 13.53, -7.47, 4.45], ["Al", 13.53, -7.47, 7.43], ["Al", 13.54, -4.49, -7.48], ["Al", 13.46, -4.51, -4.53], ["Al", 13.48, -4.52, -1.46], ["Al", 13.55, -4.47, 1.5], ["Al", 13.54, -4.48, 4.48], ["Al", 16.53, -10.45, -4.48], ["Al", 13.53, -1.48, -4.5], ["Al", 13.53, -1.48, -1.5], ["Al", 13.55, -1.5, 1.47], ["Al", 13.54, -1.49, 4.49], ["Al", 13.55, 1.48, 1.45], ["Al", 16.41, -4.41, -7.57], ["Al", 16.53, -13.44, -1.52], ["Al", 16.52, -10.46, -1.51], ["Al", 16.53, -10.45, 1.48], ["Al", 1.49, -13.43, 1.46], ["Al", 16.49, -7.46, -4.47], ["Al", 16.48, -7.47, -1.49], ["Al", 1.49, -10.44, -1.48], ["Al", 1.49, -10.45, 1.49], ["Al", 1.49, -10.47, 4.46], ["Al", 16.48, -4.48, -4.42], ["Al", 16.56, -4.5, -1.43], ["Al", 1.49, -7.45, -1.46], ["Al", 1.5, -7.47, 1.5], ["Al", 4.45, -13.51, -7.48], ["Al", 16.55, -1.47, -4.49], ["Al", 1.53, -4.47, -4.49], ["Al", 1.49, -4.49, -1.51], ["Al", 1.52, -4.49, 1.48], ["Al", 1.48, -1.51, -1.53], ["Al", 4.65, -7.46, -10.54], ["Cl", 2.99, -8.38, -9.2], ["Cl", 5.87, -11.62, -6.65], ["Cl", 6.02, -11.95, 3.44], ["Cl", 6.07, -9.25, -5.38], ["Cl", 8.92, -6.17, -8.53], ["Cl", 15.0, -3.14, -2.92], ["Rh", 18.05, -9.0, -5.95], ["Rh", 15.04, 2.98, 2.97], ["Rh", 3.0, -14.93, -5.97], ["Rh", 3.02, -14.89, -3.01], ["Rh", 2.89, -11.95, -5.93], ["Rh", 2.96, -11.96, -2.96], ["Rh", 3.0, -11.94, -0.01], ["Rh", 2.9, -11.94, 2.95], ["Rh", 2.87, -8.95, -5.89], ["Rh", 2.99, -8.96, -2.91], ["Rh", 3.0, -8.96, 0.02], ["Rh", 3.01, -8.94, 2.99], ["Rh", 2.92, -5.9, -8.91], ["Rh", 3.1, -5.97, -5.97], ["Rh", 2.99, -5.95, -2.97], ["Rh", 3.03, -5.99, -0.02], ["Rh", 3.04, -5.97, 2.88], ["Rh", 3.01, -2.99, -5.98], ["Rh", 3.01, -2.99, -3.01], ["Rh", 3.0, -3.05, -0.04], ["Rh", 3.05, -0.03, -0.03], ["Rh", 5.99, -14.96, -5.96], ["Rh", 6.01, -14.91, -3.02], ["Rh", 6.01, -11.92, -3.0], ["Rh", 6.02, -11.91, -0.02], ["Rh", 6.17, -8.99, -8.99], ["Rh", 6.01, -8.98, -2.88], ["Rh", 6.02, -8.96, 0.04], ["Rh", 6.05, -8.91, 2.96], ["Rh", 6.02, -8.97, 5.96], ["Rh", 5.9, -5.98, -8.96], ["Rh", 6.09, -5.9, -5.97], ["Rh", 6.02, -6.05, -2.99], ["Rh", 6.04, -5.98, -0.01], ["Rh", 6.06, -5.99, 2.96], ["Rh", 6.0, -2.91, -5.95], ["Rh", 6.0, -3.08, -3.0], ["Rh", 6.04, -2.97, -0.02], ["Rh", 6.15, -3.02, 2.9], ["Rh", 6.03, 0.01, 0.01], ["Rh", 9.02, -14.84, -3.02], ["Rh", 9.13, -11.96, -5.97], ["Rh", 9.07, -11.92, -2.97], ["Rh", 9.03, -11.93, -0.01], ["Rh", 9.13, -11.93, 2.95], ["Rh", 9.16, -8.94, -6.01], ["Rh", 9.03, -8.94, -2.99], ["Rh", 9.04, -8.95, -0.01], ["Rh", 9.04, -8.96, 2.96], ["Rh", 9.05, -8.94, 5.95], ["Rh", 9.03, -5.95, -5.93], ["Rh", 9.04, -5.95, -2.95], ["Rh", 9.03, -5.98, 0.0], ["Rh", 9.06, -5.97, 2.97], ["Rh", 9.02, -2.98, -5.99], ["Rh", 8.97, -2.98, -3.0], ["Rh", 9.07, -3.01, -0.01], ["Rh", 9.08, -2.99, 2.95], ["Rh", 9.03, 0.0, -0.02], ["Rh", 12.03, -14.93, -3.02], ["Rh", 12.1, -11.95, -5.99], ["Rh", 12.05, -11.95, -3.0], ["Rh", 12.02, -11.93, -0.04], ["Rh", 12.1, -11.94, 2.95], ["Rh", 12.12, -8.98, -5.97], ["Rh", 12.02, -8.96, -2.99], ["Rh", 12.03, -8.96, -0.02], ["Rh", 12.04, -8.96, 2.95], ["Rh", 12.02, -8.96, 5.91], ["Rh", 12.14, -5.97, -8.99], ["Rh", 11.96, -5.97, -6.01], ["Rh", 12.01, -5.97, -3.0], ["Rh", 12.01, -5.99, 0.01], ["Rh", 12.05, -5.97, 2.97], ["Rh", 12.05, -5.97, 5.94], ["Rh", 12.04, -2.97, -5.97], ["Rh", 11.93, -2.98, -3.0], ["Rh", 12.05, -2.99, -0.02], ["Rh", 12.04, -3.0, 2.96], ["Rh", 12.03, 0.0, -0.01], ["Rh", 12.1, -0.02, 2.97], ["Rh", 15.01, -14.92, -3.09], ["Rh", 15.04, -11.97, -3.01], ["Rh", 15.03, -11.95, -0.03], ["Rh", 15.06, -11.88, 2.93], ["Rh", 15.06, -8.96, -5.98], ["Rh", 14.96, -9.02, -2.99], ["Rh", 15.02, -8.96, -0.01], ["Rh", 15.04, -8.9, 2.96], ["Rh", 14.98, -8.97, 5.93], ["Rh", 14.94, -5.98, -5.95], ["Rh", 14.96, -6.07, -2.98], ["Rh", 15.02, -5.97, 0.0], ["Rh", 15.03, -5.95, 2.98], ["Rh", 15.02, -6.01, 5.94], ["Rh", 15.01, -2.99, -6.05], ["Rh", 15.04, -2.99, 0.08], ["Rh", 15.04, -2.98, 3.04], ["Rh", 15.04, -0.02, -0.09], ["Rh", 15.06, -0.04, 2.86]]}, "notes_on_the_results": {"doubts": ["In the relaxation up to 3 of a cell's atoms on sites moved by over 0.6 Å, so many of its defects may have changed their form, and the name says only how they began."]}, "run_times": ["relaxations with the learned potential PET-MAD, and not DFT, 4 runs (212 atoms): 36 to 635 s each on 4 vCPUs (AMD EPYC, Intel Xeon).", "PBEsol relaxation, in VASP, 5 runs (212 atoms): 643 to 3,900 s each on 32 vCPUs (AMD EPYC).", "r²SCAN single point with optical matrix elements, in VASP, 6 runs (212 atoms): 1,139 to 3,419 s each on 32 vCPUs (AMD EPYC, Intel Xeon).", "PBEsol single point with optical matrix elements, in VASP, 6 runs (212 atoms): 793 to 2,150 s each on 32 vCPUs (AMD EPYC, Intel Xeon).", "LDA single point with optical matrix elements, in VASP, 6 runs (212 atoms): 850 to 1,866 s each on 32 vCPUs (AMD EPYC, Intel Xeon)."]}